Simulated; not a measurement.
{"molecule": "PbS2", "what": "The cross section and rate for the ionisation of lead disulfide by electrons, with its polarisability, in the gas", "formula": "PbS2", "about": "Each species is calculated as one molecule in vacuum, in its lowest form found. Molecules are chosen to fill series, and some have never been made.", "series": ["The ions of MS2, in the gas"], "method": {"structure": "The lowest form found of the neutral, a singlet, from starts that the learned potential OrbMol-v2 proposed. It was relaxed in ωB97X-D3(BJ), in PySCF.", "cross_section": "The binary-encounter-Bethe (BEB) model of Kim and Rudd (Phys. Rev. A 50, 3954), a formula with no fitted constant, on the binding and kinetic energies of Hartree–Fock orbitals from PySCF 2.15.1. Those are in def2-TZVP. The level with the largest share (93%) of the orbital that ωB97X-D3(BJ)'s ion lacks is moved to ωB97M-V's vertical ionisation energy, as is any that lies above that, and the others keep Hartree–Fock's energies, which are often too deep. The rates depend strongly on those levels, so they're rougher than the peak. It's the total over all the ions that a collision gives, but leaves out excitation followed by autoionisation. Orbitals of like energies are listed together. Atoms beyond Ne have that basis uncontracted, and SBKJC core potentials, after Huo and Kim (Chem. Phys. Lett. 319, 576). Ionisation from those cores is left out. Pb's 5d shell would add 13% to PbF2's peak.", "on_G₀W₀'s_levels": "The same sum, on ωB97X-D3(BJ)'s orbitals in that basis, with their binding energies from PySCF's G₀W₀ (density-fitted, by analytic continuation), and with no level moved. Each estimates a band of the photoelectron spectrum, without spin–orbit coupling, though beyond about 20 eV a real band often breaks up into satellites. Levels that DFT puts deeper than 40 eV only keep DFT's energies, and are marked so. A level's make-up is Löwdin's, in the free atoms' orbitals.", "dipole_and_polarisability": "ωB97M-V without its VV10 term, in PySCF, with all electrons in x2c-TZVPPall and diffuse functions. The polarisability is the electronic part alone, from the dipole in small static fields."}, "checks_against_measurements": ["On 13 measured peak cross sections of main-group molecules (etchants, CO2 and halides of Si, Ga, Ge and Sn), BEB on Hartree–Fock's levels is off by a mean of 1.54 Å² (20.6%), and it misses the limits that were set beforehand (20% in values, 50% in their differences, and 85% of those with the right sign). Its mean signed error is -9.8%, and its largest is 3.71 Å². Its differences between related molecules are 38% off, and 10 of the 11 that are clearly not zero have the right sign. On those 13, BEB on G₀W₀'s levels is off by 22.7%, and misses the limits too. On 7 more (alcohols, oxides of nitrogen and C2H2), which are too few to judge, the two are off by 12.5% and 20.6%, or 16.1% and 19.5% with a rough value for SiMe4.", "The rates, and the cross sections away from the peak, aren't checked.", "On 240 measured photoelectron bands up to 20 eV, of 50 small closed-shell molecules with no metal (matched in order), G₀W₀ is off by a mean of 0.24 eV (1.6%) and at most 1.0 eV, which passes the limit of 3% that was set beforehand. On 58 measured first bands of closed shells, many with heavy atoms, G₀W₀ is off by a mean of 0.15 eV (1.3%) and at most 0.5 eV, which passes the limit of 3% that was set beforehand. Radicals' aren't checked.", "On 16 measured polarisabilities (of hydrides, halides, three metallocenes and OsO4), ωB97M-V is off by a mean of 0.31 Å³ (3.6%), which passes the limit of 6% that was set beforehand, as do its trends. It had no case like this one, so this counts as unchecked."], "doubts": ["Some of these results are doubtful; see the notes after them."], "vertical_ionisation_energy_eV": {"ωB97M-V": 9.56, "PBE0-D3(BJ)": 9.32, "r²SCAN-D4": 9.24, "B2GP-PLYP-D3(BJ)": 9.44, "CCSD(T)": 9.43}, "Hartree–Fock_orbitals_[binding_eV,kinetic_eV,electrons]": [[9.9, 17.4, 4, "moved to the ionisation energy"], [11.2, 15.1, 4], [11.6, 17.3, 2], [16.7, 13.1, 2], [24.9, 11.5, 2], [25.6, 9.7, 2]], "BEB_cross_section_Å²": {"10 eV": 0.177, "12 eV": 1.27, "15 eV": 3.58, "20 eV": 6.53, "30 eV": 9.78, "50 eV": 11.6, "70 eV": 11.4, "100 eV": 10.4, "200 eV": 7.55, "500 eV": 4.13, "1000 eV": 2.43}, "its_peak": {"eV": 55, "Å²": 11.6}, "BEB_rate_coefficient_for_Maxwellian_electrons_m³_per_s": {"kT = 2 eV": {"value": 6.2e-16, "with_the_methods'_highest_and_lowest_ionisation_energies": [6.2e-16, 7.2e-16]}, "kT = 3 eV": {"value": 4.4e-15, "with_the_methods'_highest_and_lowest_ionisation_energies": [4.4e-15, 4.9e-15]}, "kT = 5 eV": {"value": 2.4e-14, "with_the_methods'_highest_and_lowest_ionisation_energies": [2.4e-14, 2.6e-14]}, "kT = 10 eV": {"value": 1e-13, "with_the_methods'_highest_and_lowest_ionisation_energies": [1e-13, 1.1e-13]}}, "on_G₀W₀'s_levels": {"G₀W₀_levels_[binding_eV,kinetic_eV,electrons,make-up]": [[9.5, 17.8, 4, "99% S 3p"], [10.7, 15.0, 4, "74% S 3p, 24% Pb 6p"], [11.6, 17.8, 2, "82% S 3p"], [15.7, 13.4, 2, "37% Pb 6s, 31% S 3p"], [21.2, 11.7, 2, "76% S 3s, 23% Pb 6p"], [22.0, 9.5, 2, "65% S 3s, 31% Pb 6s"]], "BEB_cross_section_Å²": {"10 eV": 0.195, "12 eV": 1.53, "15 eV": 3.93, "20 eV": 7.03, "30 eV": 10.6, "50 eV": 12.4, "70 eV": 12.2, "100 eV": 11.1, "200 eV": 7.99, "500 eV": 4.35, "1000 eV": 2.55}, "its_peak": {"eV": 54, "Å²": 12.5}, "BEB_rate_coefficient_for_Maxwellian_electrons_m³_per_s": {"kT = 2 eV": 7e-16, "kT = 3 eV": 4.9e-15, "kT = 5 eV": 2.7e-14, "kT = 10 eV": 1.1e-13}, "agreement": "Its first level, at 9.52 eV, is within 1% of ωB97M-V's vertical ionisation energy. Its peak is 7% above that on Hartree–Fock's levels, and its rate at kT = 3 eV is 11% above theirs."}, "in_ωB97M-V": {"dipole_moment_D": 0.01, "mean_polarisability_Å³": 13.4}, "atoms_in_ωB97X-D3(BJ)_Å": "Pb 0.000 0.000 0.000; S 2.078 -0.192 0.766; S -2.081 0.186 -0.760", "notes_on_the_results": {"doubts": ["In the reference determinant of B2GP-PLYP-D3(BJ), PbS2⁺ at the neutral's structure is a mixture of spins (⟨S²⟩ is 0.92, against 0.75 for a pure doublet), which makes B2GP-PLYP-D3(BJ) less sure."]}, "run_times": ["ωB97X-D3(BJ) relaxations of a neutral species, with its vibrations, and its single points in four functionals and with spin–orbit coupling, and its ions at that structure, its Hartree–Fock orbitals and its dipole in small fields, in PySCF (3 atoms): 291 s on 4 vCPUs (AMD EPYC).", "ωB97X-D3(BJ) single points of a neutral and its cation, with the neutral's Hartree–Fock orbitals and G0W0 levels, in PySCF (3 atoms): 24 s on 4 vCPUs (AMD EPYC)."]}